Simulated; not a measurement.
{"formula": "Y3Fe5O12", "space_group": "Ia-3d", "property": "the elastic constants, and the bulk, shear and Young's moduli", "method": {"name": "small strains, starting from the crystal as relaxed in r²SCAN+rVV10", "program": "our DFT code", "run_in": "r²SCAN+rVV10", "as_run": ["Our DFT code strained the relaxed crystal, in r²SCAN+rVV10."], "in_general": "The cell is strained slightly along each independent direction, its atoms are relaxed, and the elastic constants are read from the stresses, in the ground state's own method and magnetic order. The moduli are Hill's means for a dense polycrystal at 0 K. They say how a perfect crystal gives at first, and nothing of when it yields or breaks. Our DFT code, VASP or ABINIT gives the forces and stresses, and our own scripts fit the constants to them. Outside our DFT code they also relax the atoms, and they correct VASP's stress for its cutoff."}, "notes": ["Our DFT code strained the relaxed crystal, in r²SCAN+rVV10."], "structure": {"cell": {"a": 12.317}, "sites": [["Y", "24c", 0.125, 0, 0.25], ["Fe", "16a", 0, 0, 0], ["Fe", "24d", 0.375, 0, 0.25], ["O", "96h", 0.0274, 0.057, 0.6503]], "relaxed_in": "r²SCAN+rVV10", "starting_structure": "a measured one from the Crystallography Open Database"}, "values": {"bulk_modulus_in_GPa": 170, "shear_modulus_in_GPa": 76, "Young's_modulus_in_GPa": 198}, "notes_on_the_results": {"notes": ["Elastic constants in GPa (atoms relaxed under strains of about 1%): C₁₁ = 273, C₁₂ = 118, C₄₄ = 74.5.", "A polycrystal, by Hill's mean: bulk modulus 170 GPa, shear modulus 75.8 GPa, Young's modulus 198 GPa, Poisson's ratio 0.31."]}, "run_times": {"this_calculation": ["Our DFT code, r²SCAN+rVV10 relaxation in a fixed cell for the elastic constants, 3 runs (80 atoms, 3×3×3 k-mesh, spin-polarised): from 66 s (1 step) to 15 min (6 steps) on 16 vCPUs, summing to 22 min."]}}